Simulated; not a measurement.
{"formula": "La4CuZn3", "space_group": "P4/mmm", "property": "orbital make-up of the electronic states", "method": {"name": "r²SCAN, with Löwdin's projections of the states", "program": "our DFT code", "known_error": "In our tests on 61 crystals, our DFT code and VASP agreed within 0.05 eV on a centre and 1 point on a share nine times in ten, but another choice of orbitals often changes a share by 10 to 60% of itself, and typically moves a centre by 0.1 eV, or by 0.3 for an early metal's d and 0.7 for a metal's p."}, "notes": ["Our DFT code projects the states on free atoms' orbitals, made orthogonal by Löwdin's method, and our own script averages over energy, so counts and shares are approximate.", "A shell's centre is the mean energy of the middle 80% of its filled states, over all its element's atoms, and its marks are the means around their 10% and 90% points. Its count includes its share of the bonds, so a formally empty shell has one too.", "In our tests against measurement (in arXiv:1505.05245 and arXiv:2007.11150), r²SCAN put the d states of Zn and Cd 1.6 to 3.2 eV too high.", "Energies are from the Fermi level, and states are counted down to −12 eV, or −17 for La 5d and Zn 3d. A shell may have gaps between its marks, so its centre is a mean and needn't be a level. Weight in a distant band can pull a mark far out, and the centre too.", "Densities of states are of both spins, and are converged to about 5%, except beside narrow peaks and in dips. Those at the Fermi level are averaged over about 0.1 eV, so beside a steep edge they take in its tail.", "The rest of the states lies in shells that aren't named, such as most elements' outer s, or in no orbital, as between the atoms. Most metals' empty p shells aren't projected on, so their neighbours' counts and shares take in part of that weight.", "The d shell of La is wide enough to take in part of the neighbours' states, so its weight in the filled states and at the Fermi level can be too high.", "The f shell of La is empty in the free atom, so its count is mixed in from other states, and its weight in the filled states and at the Fermi level depends much on the projection."], "values": {"filled_shells": {"La 5d": {"electrons_per_atom": 2.6, "centre_eV": -1.64, "lower_mark_eV": -4.2, "upper_mark_eV": -0.2}, "La 4f": {"electrons_per_atom": 0.2, "centre_eV": -1.07, "lower_mark_eV": -3.7, "upper_mark_eV": -0.1}, "Cu 3d": {"electrons_per_atom": 9.7, "centre_eV": -3.01, "lower_mark_eV": -3.3, "upper_mark_eV": -2.8}, "Zn 3d": {"electrons_per_atom": 9.9, "centre_eV": -7.2, "lower_mark_eV": -7.3, "upper_mark_eV": -7.1}}, "states_at_the_fermi_level_per_eV_per_atom": 0.96, "mean_states_per_eV_per_atom_in_ranges_from_the_fermi_level": {"−1.5 to 0 eV": 0.79, "−0.3 to 0 eV": 0.83, "0 to 0.3 eV": 1.06, "0 to 1.5 eV": 1.07}, "shares_at_the_fermi_level_percent": {"La 5d": 75, "La 4f": 7, "Cu 3d": 2, "Zn 3d": 1, "the rest": 15}, "states_at_the_fermi_level_per_eV_per_atom_of_its_element": {"La 5d": 1.44, "La 4f": 0.13, "Cu 3d": 0.17, "Zn 3d": 0.02}}, "structure": {"cell": {"a": 3.738, "c": 14.832}, "sites": [["La", "2g", 0, 0, 0.1195], ["La", "2g", 0, 0, 0.3736], ["Cu", "1c", 0.5, 0.5, 0], ["Zn", "1d", 0.5, 0.5, 0.5], ["Zn", "2h", 0.5, 0.5, 0.2482]], "relaxed_in": "r²SCAN", "starting_structure": "a calculated one from the Alexandria database"}, "ground_state": {"method": "r²SCAN", "program": "our DFT code", "energy_above_hull_meV_per_atom": 14, "magnetic_order": "none"}, "notes_on_the_results": {"notes": ["Within 1.5 eV of the Fermi level the density of states, per eV and atom and averaged over about 0.1 eV, is highest (1.90) at +1.25 eV. Within 1.5 eV of the Fermi level it is lowest (0.39) at +0.75 eV."]}, "run_times": {"this_property": ["Our DFT code, r²SCAN single point with density of states (8 atoms, 300 k-points, 1,620-point k-mesh for the density of states): 16 s on 16 vCPUs (AMD EPYC)."]}}